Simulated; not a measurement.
{"formula": "Na2NbOF5", "space_group": "Cm", "property": "refractive index and optical absorption", "method": {"name": "r²SCAN by independent particles, moved to HSE06's gap, without excitons, local fields, phonons or spin–orbit coupling", "program": "dft", "known_error": "In our tests on 54 crystals with direct gaps over 1.2 eV, it missed the refractive index measured below the gap by 3% on average, while Abbe numbers were about a quarter too high, and absorption near the edge was often only half the measured."}, "notes": ["The onsets share the error of HSE06's gap. In our tests on 35 oxides of early transition metals to which it gave over 4 eV, HSE06's gap was always wider than the measured one, mostly an edge of absorption, by 1.0 eV on average.", "Coordinates of k are in the reciprocal axes of the conventional cell.", "The remaining notes are on the crystal's structure and ground state.", "In a wide-gap oxide of Ti, V, Nb, Ta, Mo or W, the gap in r²SCAN is typically 0 to 15% below the measured edge of absorption, by our tests."], "structure": {"cell": {"a": 5.443, "b": 9.375, "c": 4.739, "beta": 90.59}, "sites": [["Na", "4b", 0, 0.1637, 0], ["Nb", "2a", 0.4809, 0, 0.4855], ["O", "2a", 0.2188, 0, 0.2703], ["F", "2a", 0.7934, 0, 0.7472], ["F", "4b", 0.1561, 0.3504, 0.2782], ["F", "4b", 0.3622, 0.1474, 0.7462]], "relaxed_in": "r²SCAN", "starting_structure": "a calculated one from the Alexandria database"}, "values": {"refractive_index_at_long_wavelengths": 1.55, "electronic_permittivity": 2.39, "refractive_index_at_589_nm": 1.56, "refractive_index_at_589_nm_by_polarisation": {"at 35° from c": 1.5, "along b": 1.5, "at 36° from a": 1.67}, "birefringence_at_long_wavelengths": 0.159, "birefringence_at_589_nm": 0.171, "abbe_number": 50, "onset_of_direct_absorption_at_1_per_μm_eV": 6.37, "onset_above_band_gap_eV": 0.06, "onset_of_direct_absorption_at_10_per_μm_eV": 7.4, "direct_absorption_at_589_nm_per_μm": 0, "efficiency_of_an_ideal_solar_cell_0.5_μm_thick_by_direct_absorption_percent": 0.0}, "ground_state": {"method": "r²SCAN", "program": "dft", "energy_above_hull_meV_per_atom": 15, "magnetic_order": "none"}, "notes_on_the_results": {"notes": ["Every transition is moved up by 1.31 eV, which makes the least direct gap 6.31 eV, as in HSE06. That is also its band gap.", "The transition across r²SCAN's least direct gap, at the zone-boundary point k = (0, 1, 0), is weak: its Kane energy 2|p|²/m is 0.02 eV, as a mean over polarisations. The first transition at that point whose mean Kane energy is 1 eV or more lies 1.10 eV higher.", "Some polarisation reaches 1 per μm at 6.34 eV, and each has done so by 7.37 eV. But they don't all reach it at once until 7.53 eV.", "Up to 13 eV, the mean ε₂, smoothed by 0.1 eV, has 6 peaks, of which the lowest in energy and the most prominent are 0.23 at 6.5 eV, 6.3 at 7.6 eV, 3.9 at 8.3 eV and 3.4 at 12.3 eV."]}, "run_times": {"this_property": ["HSE06 single point with band energies (9 atoms, 48 k-points, bands at 1 k-point): 14 s on 16 vCPUs (Intel Xeon).", "r²SCAN single point with independent-particle optics (9 atoms, 120 k-points, 60-point k-mesh for the optics, 68 bands, k·p interpolation between the k-points): 37 s on 4 vCPUs (Intel Xeon).", "r²SCAN single point with independent-particle optics (9 atoms, 120 k-points, 1 k-point for the optics, 23 empty bands): 25 s on 4 vCPUs (Intel Xeon).", "Together these used 7.9 vCPU-minutes."]}}